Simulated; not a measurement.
{"formula": "Tl2AlPu3O12", "space_group": "C2/m", "property": "relaxed structure and formation energy", "method": {"name": "r²SCAN+U (U = 1 eV on Pu)", "program": "dft", "known_error": "On 18 oxides and halides of Np and Pu in our tests, each left out of the fit of its elements' energies, it missed measured formation enthalpies by 0.04 eV per atom on average, but, partly against estimated enthalpies, it put some halides 0.05 to 0.27 too low."}, "notes": ["A learned potential took the relaxation's first steps, and DFT finished it. No distortion of lower symmetry was looked for, except any that an order of spins or orbitals brings, so the crystal may be unstable against one.", "The values with spin–orbit coupling rest on a further run, with no atom moved and the spins started along c. All the others leave it out.", "The hull is built from a list of measured and predicted phases of these elements, in the same method. Most of those were relaxed by a learned potential and then loosely by DFT, which in a few left the potential's cell as it was.", "The energies of the metals with a U, and of O₂, F₂ and Cl₂, each have a shift that is fitted to measured formation enthalpies.", "The density takes Pu's mass number as 244.", "A label such as Pu1 counts that element's sites, in the structure's order.", "The formation energy is relative to hcp Tl, fcc Al, Pu's fitted energy and O₂'s fitted energy.", "Our list of phases has no other structure of this formula, so none was compared.", "The moments on plutonium are the spins alone, without the orbital moment, which opposes the spin and is usually as large or larger. The real moments on plutonium, and their order, may be quite different, or they may vanish.", "Plutonium has no stable isotope, so this crystal is radioactive.", "Its gap is called direct or indirect in the zone of the magnetic cell, which is twice as large as the crystal's primitive cell and folds its bands.", "The formation energy isn't corrected for spin–orbit coupling.", "In our tests on NpO₂ and PuO₂, the gap in r²SCAN+U was 0.9 to 1.4 eV too narrow (against the measured gaps in McCleskey et al., J. Appl. Phys. 113, 013515, 2013).", "With spin–orbit coupling a gap in r²SCAN+U is usually too narrow, so it needn't be nearer the real one than the gap without.", "r²SCAN+U can choose the wrong magnetic order, or give one to a crystal that really has none.", "With a U, an order of the f orbitals can distort a crystal far more than it really does."], "caution": "Some of these results are doubtful; see the notes after them.", "structure": {"cell": {"a": 12.146, "b": 7.774, "c": 7.173, "beta": 125.68}, "sites": [["Tl", "4i", 0.3692, 0, 0.6013], ["Al", "2a", 0, 0, 0], ["Pu", "2c", 0, 0, 0.5], ["Pu", "4e", 0.25, 0.25, 0], ["O", "4i", 0.0675, 0, 0.324], ["O", "4i", 0.225, 0, 0.84], ["O", "8j", 0.097, 0.2962, 0.7053], ["O", "8j", 0.1314, 0.1712, 0.0843]], "relaxed_in": "r²SCAN+U (U = 1 eV on Pu)", "before_relaxation": {"source": "a calculated one from the Alexandria database", "space_group": "R-3m", "cell": {"a": 7.837, "c": 17.188}, "sites": [["Tl", "6c", 0, 0, 0.3541], ["Al", "3a", 0, 0, 0], ["Pu", "9d", 0.5, 0, 0.5], ["O", "18h", 0.1168, 0.8832, 0.9383], ["O", "18h", 0.1253, 0.8747, 0.1993]]}}, "values": {"formation_energy_eV_per_atom": -2.319, "energy_above_hull_meV_per_atom": 202, "band_gap_eV": 1.68, "gap_is_direct": false, "least_direct_gap_eV": 1.72, "density_g_per_cm3": 8.21, "volume_Å3_per_atom": 15.28, "magnetic_order": "antiferromagnetic", "kind_of_order_is_decided_in_this_method": true, "net_moment_μB_per_formula_unit": 0.0, "band_gap_with_spin_orbit_eV": 1.36, "dimensions_of_bonding": 3, "is_polar": false, "nearest_neighbours_Å": {"Pu–O": 1.86, "Al–O": 1.89, "Tl–O": 2.88}, "neighbours": {"Tl": "10 O at 2.88 to 3.41 Å [4 more O at 3.94 to 3.98 Å]", "Al": "6 O (4 at 1.89 and 2 at 1.96 Å) [AlO₆ octahedron, angles 86 to 94°]", "Pu1": "8 O (2 at 1.86, 2 at 2.38 and 4 at 2.61 Å, the nearest two 180° apart) [distorted PuO₈ hexagonal bipyramid]", "Pu2": "6 O (2 at 1.86, 2 at 1.96 and 2 at 2.19 Å) [PuO₆ octahedron, uneven bonds, angles 80 to 100°]", "O1": "1 Pu at 1.86 Å, 1 Al at 1.96 Å and 1 Tl at 2.98 Å", "O2": "3 Pu (2 at 2.19 and 1 at 2.38 Å) and 1 Tl at 3.08 Å", "O3": "2 Pu at 1.86 and 2.61 Å (107° apart) and 2 Tl at 2.88 and 2.93 Å", "O4": "1 Al at 1.89 Å, 1 Pu at 1.96 Å and 2 Tl at 3.37 and 3.41 Å"}, "shortest_distances_of_other_pairs_Å": {"Al–Pu": 3.59, "Pu–Pu": 3.63}, "lowest_mixture_of_other_formulas": [{"formula": "PuO2", "space_group": "Fm-3m", "share_of_atoms": 0.5, "formation_energy_eV_per_atom": -3.613, "structure_is_from": "the Materials Project"}, {"formula": "Tl2O3", "space_group": "Ia-3", "share_of_atoms": 0.278, "formation_energy_eV_per_atom": -0.872, "structure_is_from": "the Materials Project"}, {"formula": "Al2O3", "space_group": "R-3c", "share_of_atoms": 0.139, "formation_energy_eV_per_atom": -3.397, "structure_is_from": "the Materials Project"}, {"formula": "O2", "share_of_atoms": 0.083}], "energy_above_that_mixture_meV_per_atom": 202}, "notes_on_the_results": {"notes": ["The crystal's relaxation began in space group R-3m with 18 atoms in the primitive cell, and didn't keep that symmetry.", "Through its 10 O, Tl shares faces with 1 Tl and 1 Al, edges with 2 Tl and 7 Pu, and corners with 2 Al and 2 Pu. Through its 6 O, Al shares faces with 2 Tl, and corners with 4 Tl and 6 Pu. Through its 8 O, Pu1 shares edges with 6 Tl and 4 Pu, and corners with 2 Al. Through its 6 O, Pu2 shares edges with 4 Tl and 2 Pu, and corners with 2 Tl, 2 Al and 2 Pu (Pu–O–Pu 125°).", "Occupations of the f shells' natural orbitals, out of 1 for each spin, with U = 1 eV on Pu: Pu1, majority 0.99 × 2, 0.98, 0.60, 0.25, 0.23, 0.11 and minority 0.39, 0.16 × 2, 0.08, 0.02 × 2, 0.01; Pu2, majority 0.99, 0.62, 0.53, 0.34, 0.25, 0.23, 0.20 and minority 0.52, 0.38, 0.23, 0.22, 0.20, 0.18, 0.01. These 5f orbitals are found without spin–orbit coupling, which would mix them, so the real states are combinations of them.", "The electrons with a U may settle in several states, and this is the lowest that a search found in this cell. The orbitals with a U have less symmetry than the starting structure, and the atoms were free to follow.", "Its band edges weren't searched for again with spin–orbit coupling, so its gap with that may be too wide."]}, "run_times": {"relaxation_and_ground_state": ["The learned potential PET-OMat, first guess at the structure, which DFT may not use (18 atoms): 12 s on 4 vCPUs (AMD EPYC).", "r²SCAN+U single point, 16 runs (18 atoms): from 53 s (48 k-points, spin-polarised, light settings) to 4.5 min (50 k-points, spin-polarised) on 4 vCPUs (Intel Xeon), summing to 29 min.", "r²SCAN+U single point, 21 runs (spin-polarised): from 11 s (18 atoms, 45 k-points, light settings) to 11 min (36 atoms, 54 k-points, light settings) on 16 vCPUs, summing to 38 min.", "r²SCAN+U search for the lowest filling of the orbitals, 3 runs (spin-polarised, light settings): from 34 s (36 atoms, 4 k-points) to 5.5 min (18 atoms, 2×2×2 k-mesh) on 4 vCPUs (Intel Xeon), summing to 9.4 min.", "r²SCAN+U relaxation, 7 runs (spin-polarised): from 74 s (18 atoms, 144 k-points, 2 steps) to 13 min (18 atoms, 4×4×4 k-mesh, 20 steps) on 16 vCPUs, summing to 29 min.", "r²SCAN+U single point with band energies, 3 runs (36 atoms, spin-polarised): from 43 s (15 k-points, bands at 9 k-points) to 2.1 min (72 k-points, bands at 22 k-points) on 16 vCPUs (Intel Xeon), summing to 4.8 min.", "r²SCAN+U+SOC single point with band energies (36 atoms, 15 k-points, bands at 9 k-points): 8.3 min on 16 vCPUs (Intel Xeon).", "Together these used 24 vCPU-hours."]}}